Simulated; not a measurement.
{"formula": "Zr3IrAu2Al3", "space_group": "P-62m", "property": "Mössbauer parameters", "of": {"nucleus": "193Ir"}, "method": {"name": "r²SCAN", "program": "dft", "known_error": "These runs use's own PAW data, which differ from the ground state's."}, "notes": ["Spin–orbit coupling is left out, which can move the gradients at and beside Ir and Au. In our tests it moved some heavy elements' by next to nothing, and Bi's in Bi₂Se₃ by over half."], "values": {"sites": {"Ir": {"isomer_shift_mm_per_s": 1.38, "quadrupole_splitting_mm_per_s": -2.05, "Vzz_1e21_V_per_m2": -13.3, "asymmetry": 0, "Vzz_axis": "along c"}}}, "structure": {"cell": {"a": 6.762, "c": 4.124}, "sites": [["Zr", "3f", 0.4072, 0, 0], ["Ir", "1a", 0, 0, 0], ["Au", "2d", "1/3", "2/3", 0.5], ["Al", "3g", 0.7601, 0, 0.5]], "relaxed_in": "r²SCAN", "starting_structure": "a calculated one from the Open Quantum Materials Database"}, "ground_state": {"method": "r²SCAN", "program": "dft", "energy_above_hull_meV_per_atom": 0, "magnetic_order": "none"}, "notes_on_the_results": {"notes": ["The parameters are for atoms at rest. Velocities are for the γ ray of 73 keV. The splitting has the sign of eQVzz, for the ground level's tabulated quadrupole moment Q of +751 mb (Stone, IAEA, INDC(NDS)-0833, 2021).", "By Löwdin's projections in the DFT code, Ir's d orbitals hold 8.07 electrons, and dxy + dx²−y² − (dxz + dyz)/2 − dz² is −0.04, with z along the axis of Vzz. These counts move charge from anions to cations, so they compare only between sites with like neighbours, and to about 0.03 electron. A positive imbalance makes Vzz more positive, but uneven p orbitals, which aren't counted, often outweigh it.", "The isomer shift is against Ir metal, from the density at the nucleus by a straight line that is fitted to the measured shifts of 7 sites. So few sites make the known error itself unsure, and five of them are complex ions, which we calculated in salts of our own choice."]}, "run_times": {"this_property": ["r²SCAN single point with electric field gradients (9 atoms, 2,880 k-points): 3.4 min on 4 vCPUs (Intel Xeon).", "r²SCAN single point with electric field gradients on a coarser k-mesh as a check (9 atoms, 1,600 k-points): 68 s on 4 vCPUs (Intel Xeon).", "r²SCAN single point (9 atoms, 768 k-points): 26 s on 4 vCPUs (AMD EPYC).", "Together these used 20 vCPU-minutes."]}}